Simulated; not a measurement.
{"formula": "Pd3Ag2S", "space_group": "P4_132", "property": "plasma frequency and Fermi velocity", "method": {"name": "r²SCAN", "program": "The DFT code and BoltzTraP2 26.3.1", "known_error": "In our tests on 28 metals, its plasma frequencies missed the measured ones by 13% in the median and were mostly too high, most of all in the magnets Fe and FeSn, at 1.7 and 2.6 times the measured."}, "notes": ["BoltzTraP2 interpolated the bands from 168 irreducible k-points. The sums over the Fermi surface are at 300 K, without spin–orbit coupling. The plasma frequency is Drude's, unscreened. All electrons are taken to have one mean free path λ, which isn't calculated. Correlations that make electrons heavier are left out."], "values": {"plasma_frequency_eV": 1.74, "rms_fermi_velocity_1e5_m_per_s": 2.21, "resistivity_times_mean_free_path_1e-16_ohm_m2": 40.7}, "structure": {"cell": {"a": 7.284}, "sites": [["Pd", "12d", 0.125, 0.1946, 0.4446], ["Ag", "8c", 0.0586, 0.0586, 0.0586], ["S", "4a", 0.375, 0.375, 0.375]], "relaxed_in": "r²SCAN", "starting_structure": "a calculated one from the Materials Cloud three-dimensional crystals database, as copied in the data set Massive Atomic Diversity"}, "ground_state": {"method": "r²SCAN", "program": "dft", "energy_above_hull_meV_per_atom": 0, "magnetic_order": "none"}, "notes_on_the_results": {"notes": ["On their own k-mesh, these sums have 0.38 states per eV and atom at the Fermi level."]}, "run_times": {"this_property": ["r²SCAN single point with band energies, 7 runs (24 atoms, 128 k-points): from 24 s (bands at 35 k-points) to 3.0 min (bands at 320 k-points) on 16 vCPUs (AMD EPYC), summing to 12 min.", "BoltzTraP2, band interpolation and Boltzmann transport, 4 runs (24 atoms, 6 bands): from 3 s (19 irreducible k-points) to 5 s (168 irreducible k-points) on 4 vCPUs (AMD EPYC), summing to 14 s.", "Together these used 3.2 vCPU-hours."]}}